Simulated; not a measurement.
{"material": "RuAl on β-Ga₂O₃(100)", "family": "contacts to zinc oxide and gallium oxide", "design": {"semiconductor": "beta-Ga2O3", "face": "(100)", "contact": "RuAl"}, "name": "RuAl on β-Ga₂O₃(100)", "semiconductor": "beta-Ga2O3", "semiconductor_face": "(100)", "contact": "RuAl", "contact_structure": "CsCl type", "contact_space_group": "Pm-3m", "spin": "none, so any magnetic order is left out", "terminating_element": null, "segregated_element": null, "method": "Periodic cells of alternating semiconductor and contact, each with two interfaces and its own orientation of the contact, which takes the strain. The learned potential PET-MAD chose each cell's endings and arrangement. The DFT code then relaxed all but the semiconductor's middle in r²SCAN (PAW, 480 eV). A barrier joins r²SCAN's Fermi level to the bulk's HSE06 band edges through the electrostatic potential in that middle. It and the interface energy are means of the cell's two interfaces. The interface energy is against the bulk semiconductor and the strained contact, whose strain energy is the learned potential's, at the chemical potentials given, which are in the middle of any range that is left free, and against the pure element for any added atoms. That with no reservoir has each cell at the potentials that favour it least, of those that the two crystals allow. A relaxation has settled once its forces are under 0.12 eV/Å and the next step promises under 0.03 eV, or once they are under 0.35 eV/Å and two steps have gained under 0.03 eV.", "check_against_measurements": {"summary": "This method failed its comparison with measurements on such contacts. Against published electron barriers of 28 contacts on ZnO and β-Ga₂O₃, it was 0.57 eV off (root mean square), and 0.28 eV too low on average. The difference between two contacts was 0.75 eV off, which is worse than the 0.25 eV of predicting none, as it makes barriers vary with the metal far more than measured ones do. Compounds and interface energies are unchecked. That comparison came before the search was made to favour stoichiometric faces, and a rerun of most of its cases was still worse than predicting none. The calculated gaps of ZnO and β-Ga₂O₃ are only 2.50 and 4.19 eV, against a measured 3.35 (as quoted in Allen's thesis, University of Canterbury, 2008) and 4.88 (as quoted by Mock et al., Physical Review B 96, 245205, 2017), so hole barriers are probably too low. So these values are this method's, and aren't known to be a real contact's.", "properties": {}}, "notes": ["every interface is clean and at 0 K; the search lets the outer 3 to 4 Å of each crystal mix, which for a reactive metal can take up most or all of the contact, as that may be only 11 Å thick", "the search is short and can miss the lowest arrangement, and the barriers have no image lowering or band bending", "the k-mesh is shifted to leave out the zone's centre, so states at a band's very edge aren't sampled; a negative barrier means that the Fermi level lies in the band, and its size is rough", "in choosing the cells, any more or less O than a stoichiometric face has was priced at whichever end of the semiconductor's range of chemical potentials favours it least"], "caution": "Some of these results are doubtful; see the notes after them.", "electron_barrier_eV": 0.76, "hole_barrier_eV": 3.42, "hse06_band_gap_eV": 4.19, "interface_energy_J_per_m2": -1.92, "interface_energy_with_no_reservoir_J_per_m2": 0.63, "values_are": "means over the cells", "cells_without_a_result": 0, "barrier_standard_error_eV": 1.68, "barrier_standard_error_is": "from the difference between a cell's two interfaces", "chemical_potentials_against_the_elements_eV": {"Ga": -2.61, "O": -1.74, "Ru": -0.71, "Al": -0.71}, "cells": [{"contact_face": "(100)", "contact_strains_percent": [1.9, -2.6], "area_angstrom2": 35.3, "formula": "Al22Ga32O52Ru16", "electron_barrier_eV": 0.76, "hole_barrier_eV": 3.42, "interface_energy_J_per_m2": -1.92, "rough_electron_barriers_at_the_semiconductors_upper_and_lower_faces_from_the_field_in_its_middle_eV": [-0.91, 2.44], "k_mesh": [6, 4, 1], "largest_force_eV_per_angstrom": 0.106, "relaxation_settled": true, "thickest_mixed_layer_angstrom": 0.5, "contact_atoms": 38, "contact_atoms_over_3.6_angstrom_from_the_semiconductors": 26, "structure_from_the_learned_potential": {"lattice_angstrom": [[0.0, 5.808, 0.0], [-6.077, 0.0, 0.0], [-3.042, 2.896, 39.342]], "species": ["Al", "Al", "Al", "Al", "Ru", "Ru", "Ru", "Ru", "Al", "Al", "Al", "Al", "O", "O", "O", "O", "Al", "Ga", "Ga", "O", "O", "O", "O", "Ga", "Ga", "Ga", "Ga", "O", "O", "O", "O", "O", "O", "O", "O", "Ga", "Ga", "Ga", "Ga", "O", "O", "O", "O", "Ga", "Ga", "Ga", "Ga", "O", "O", "O", "O", "O", "O", "O", "O", "Ga", "Ga", "Ga", "Ga", "O", "O", "O", "O", "Ga", "Ga", "Ga", "Ga", "O", "O", "O", "O", "O", "O", "O", "O", "Ga", "Ga", "Ga", "Ga", "O", "O", "O", "O", "Ga", "Ga", "Ga", "Ga", "O", "O", "O", "O", "Al", "O", "O", "O", "O", "Ga", "Ga", "Al", "Al", "Al", "Al", "Ru", "Ru", "Ru", "Ru", "Al", "Al", "Al", "Al", "Ru", "Ru", "Ru", "Ru", "Al", "Al", "Al", "Al", "Ru", "Ru", "Ru", "Ru"], "cartesian_positions_angstrom": [[-1.526, 4.404, -15.792], [-4.543, 4.404, -15.792], [-1.525, 1.496, -15.792], [-4.544, 1.496, -15.792], [-6.073, 0.044, -14.316], [-3.035, 2.95, -14.291], [-6.073, 2.951, -14.291], [-3.035, 0.044, -14.25], [-4.542, 1.5, -12.873], [-1.53, 1.5, -12.874], [-4.542, 4.399, -12.867], [-1.53, 4.4, -12.867], [-4.78, 1.583, -11.117], [-1.296, 1.585, -11.117], [-4.779, 4.319, -11.108], [-1.294, 4.32, -11.109], [-6.076, 2.949, -10.656], [-4.579, 0.051, -10.035], [-1.492, 0.053, -10.035], [-3.035, 0.026, -9.077], [-6.074, 0.074, -8.979], [-6.076, 2.932, -8.889], [-3.038, 2.867, -8.858], [-1.569, 2.938, -7.852], [-4.507, 2.937, -7.85], [-3.038, 5.756, -7.052], [-6.076, 5.756, -7.018], [-4.561, 4.56, -6.977], [-1.514, 4.56, -6.978], [-1.509, 1.336, -6.869], [-4.567, 1.336, -6.868], [-3.038, 0.157, -5.043], [0.0, 0.16, -5.027], [-3.038, 2.77, -4.931], [0.0, 2.77, -4.931], [-1.519, 1.561, -4.864], [-4.557, 1.561, -4.864], [-3.038, 4.38, -4.054], [0.0, 4.38, -4.054], [-1.519, 4.423, -3.02], [-4.557, 4.423, -3.02], [-1.519, 1.426, -2.931], [-4.557, 1.426, -2.931], [0.0, 1.469, -1.897], [-3.038, 1.469, -1.897], [-1.519, 4.288, -1.087], [-4.557, 4.288, -1.087], [0.0, 3.079, -1.02], [-3.038, 3.079, -1.02], [0.0, 5.69, -0.913], [-3.038, 5.69, -0.913], [-1.519, 4.504, 0.913], [-4.557, 4.504, 0.913], [-1.519, 1.308, 1.02], [-4.557, 1.308, 1.02], [0.0, 0.099, 1.087], [-3.038, 0.099, 1.087], [-1.519, 2.918, 1.897], [-4.557, 2.918, 1.897], [0.0, 2.961, 2.931], [-3.038, 2.961, 2.931], [0.0, 5.772, 3.02], [-3.038, 5.772, 3.02], [-4.557, 0.006, 4.054], [-1.519, 0.006, 4.054], [0.0, 2.826, 4.864], [-3.038, 2.826, 4.864], [-4.557, 1.616, 4.931], [-1.519, 1.616, 4.931], [-4.556, 4.241, 5.093], [-1.52, 4.241, 5.093], [0.0, 3.041, 6.918], [-3.038, 3.043, 6.928], [-0.001, 5.645, 7.081], [-3.039, 5.638, 7.09], [-4.562, 4.437, 7.044], [-1.516, 4.437, 7.044], [-3.038, 1.465, 7.881], [-6.076, 1.469, 7.884], [-4.556, 1.513, 8.964], [-1.521, 1.513, 8.964], [-1.505, 4.285, 9.036], [-4.572, 4.285, 9.036], [-3.039, 4.269, 9.995], [-0.0, 4.42, 10.048], [-4.591, 1.429, 10.861], [-1.488, 1.43, 10.862], [-6.078, 0.219, 10.936], [-3.039, 0.066, 10.988], [-3.04, 2.727, 11.078], [-6.077, 2.866, 11.212], [-3.037, 5.743, 12.83], [-1.741, 1.328, 12.881], [-4.335, 1.328, 12.88], [-4.365, 4.393, 12.969], [-1.71, 4.391, 12.97], [-0.0, 3.296, 13.107], [-3.039, 2.88, 13.185], [-1.457, 1.375, 14.732], [-4.614, 1.376, 14.732], [-4.526, 4.496, 14.844], [-1.546, 4.495, 14.844], [0.002, 2.949, 15.837], [-3.036, 2.902, 15.935], [-3.036, 0.057, 16.106], [-6.074, 0.042, 16.168], [-1.514, 1.522, 17.599], [-4.557, 1.522, 17.599], [-1.532, 4.365, 17.601], [-4.538, 4.365, 17.601], [0.002, 2.947, 19.045], [-3.036, 2.94, 19.062], [0.002, 0.037, 19.091], [-3.036, 0.042, 19.083], [-1.521, 4.395, 20.567], [-4.553, 4.395, 20.567], [-1.517, 1.492, 20.566], [-4.557, 1.492, 20.566], [0.0, 2.944, 22.05], [-3.038, 2.942, 22.065], [0.001, 0.039, 22.062], [-3.038, 0.04, 22.069]]}, "structure_relaxed_in_r2scan": {"lattice_angstrom": [[0.0, 5.808, 0.0], [-6.077, 0.0, 0.0], [-3.036, 2.926, 39.32]], "species": ["Al", "Al", "Al", "Al", "Ru", "Ru", "Ru", "Ru", "Al", "Al", "Al", "Al", "O", "O", "O", "O", "Al", "Ga", "Ga", "O", "O", "O", "O", "Ga", "Ga", "Ga", "Ga", "O", "O", "O", "O", "O", "O", "O", "O", "Ga", "Ga", "Ga", "Ga", "O", "O", "O", "O", "Ga", "Ga", "Ga", "Ga", "O", "O", "O", "O", "O", "O", "O", "O", "Ga", "Ga", "Ga", "Ga", "O", "O", "O", "O", "Ga", "Ga", "Ga", "Ga", "O", "O", "O", "O", "O", "O", "O", "O", "Ga", "Ga", "Ga", "Ga", "O", "O", "O", "O", "Ga", "Ga", "Ga", "Ga", "O", "O", "O", "O", "Al", "O", "O", "O", "O", "Ga", "Ga", "Al", "Al", "Al", "Al", "Ru", "Ru", "Ru", "Ru", "Al", "Al", "Al", "Al", "Ru", "Ru", "Ru", "Ru", "Al", "Al", "Al", "Al", "Ru", "Ru", "Ru", "Ru"], "cartesian_positions_angstrom": [[-1.668, 4.334, -15.776], [-4.412, 4.336, -15.776], [-1.471, 1.523, -15.789], [-4.609, 1.521, -15.789], [-6.08, -0.05, -14.389], [-3.041, 2.85, -14.248], [-6.077, 3.002, -14.239], [-3.039, 0.095, -14.212], [-4.617, 1.479, -12.847], [-1.463, 1.48, -12.847], [-4.488, 4.379, -12.838], [-1.592, 4.377, -12.838], [-4.794, 1.576, -11.084], [-1.285, 1.576, -11.084], [-4.774, 4.318, -11.08], [-1.305, 4.318, -11.08], [-6.077, 2.951, -10.65], [-4.584, 0.048, -10.015], [-1.494, 0.048, -10.015], [-3.039, 0.038, -9.044], [-6.078, 0.064, -8.95], [-6.077, 2.931, -8.872], [-3.039, 2.886, -8.847], [-1.567, 2.942, -7.848], [-4.51, 2.942, -7.848], [-3.038, 5.753, -7.053], [-6.077, 5.753, -7.016], [-4.562, 4.555, -6.941], [-1.515, 4.555, -6.941], [-1.509, 1.336, -6.851], [-4.567, 1.336, -6.851], [-3.038, 0.167, -5.011], [-0.0, 0.169, -4.997], [-3.038, 2.77, -4.931], [0.0, 2.77, -4.931], [-1.519, 1.561, -4.864], [-4.557, 1.561, -4.864], [-3.038, 4.38, -4.054], [0.0, 4.38, -4.054], [-1.519, 4.423, -3.02], [-4.557, 4.423, -3.02], [-1.519, 1.426, -2.931], [-4.557, 1.426, -2.931], [0.0, 1.469, -1.897], [-3.038, 1.469, -1.897], [-1.519, 4.288, -1.087], [-4.557, 4.288, -1.087], [0.0, 3.079, -1.02], [-3.038, 3.079, -1.02], [0.0, 5.69, -0.913], [-3.038, 5.69, -0.913], [-1.519, 4.504, 0.913], [-4.557, 4.504, 0.913], [-1.519, 1.308, 1.02], [-4.557, 1.308, 1.02], [0.0, 0.099, 1.087], [-3.038, 0.099, 1.087], [-1.519, 2.918, 1.897], [-4.557, 2.918, 1.897], [0.0, 2.961, 2.931], [-3.038, 2.961, 2.931], [0.0, 5.772, 3.02], [-3.038, 5.772, 3.02], [-4.557, 0.006, 4.054], [-1.519, 0.006, 4.054], [0.0, 2.826, 4.864], [-3.038, 2.826, 4.864], [-4.557, 1.616, 4.931], [-1.519, 1.616, 4.931], [-4.556, 4.234, 5.066], [-1.521, 4.234, 5.066], [-0.0, 3.04, 6.885], [-3.038, 3.044, 6.894], [-0.0, 5.654, 7.012], [-3.038, 5.647, 7.029], [-4.562, 4.442, 7.038], [-1.515, 4.442, 7.038], [-3.038, 1.462, 7.87], [-6.077, 1.461, 7.87], [-4.558, 1.51, 8.92], [-1.519, 1.51, 8.92], [-1.501, 4.296, 8.991], [-4.575, 4.296, 8.991], [-3.038, 4.265, 9.97], [-0.0, 4.406, 10.035], [-4.584, 1.434, 10.848], [-1.492, 1.434, 10.848], [-6.077, 0.23, 10.846], [-3.038, 0.064, 10.92], [-3.038, 2.713, 10.978], [-6.076, 2.858, 11.155], [-3.038, 5.731, 12.78], [-1.743, 1.325, 12.804], [-4.334, 1.324, 12.804], [-4.361, 4.38, 12.877], [-1.716, 4.38, 12.877], [-0.0, 3.289, 13.101], [-3.038, 2.88, 13.234], [-1.445, 1.341, 14.694], [-4.632, 1.341, 14.694], [-4.532, 4.512, 14.801], [-1.545, 4.512, 14.8], [-0.0, 2.942, 15.732], [-3.039, 2.894, 15.837], [-3.038, 0.061, 16.024], [-6.077, 0.021, 16.174], [-1.53, 1.558, 17.54], [-4.547, 1.553, 17.542], [-1.624, 4.327, 17.545], [-4.452, 4.331, 17.547], [0.003, 3.005, 19.028], [-3.041, 2.889, 19.08], [-0.005, -0.011, 18.923], [-3.032, 0.101, 19.057], [-1.575, 4.395, 20.539], [-4.5, 4.398, 20.539], [-1.427, 1.516, 20.546], [-4.648, 1.512, 20.545], [0.002, 3.021, 22.029], [-3.038, 2.863, 22.159], [-0.0, -0.017, 21.993], [-3.037, 0.14, 21.96]]}}], "notes_on_the_results": {"notes": ["in cell 1 one or more of the contact's atoms have at least four O neighbours, as in their oxide, which the mixed layer's thickness can miss; the barrier is that of this reacted interface", "in cell 1 the two interfaces together hold much more O than the semiconductor's formula gives, as the search could add and remove atoms; a real contact with less O to draw on could have another barrier", "at electron barriers under 0.31 eV the Fermi level is inside r²SCAN's own conduction band, whose electrons may hold the barrier up", "a negative interface energy may mean that the two crystals gain by reacting, or may come from where a free chemical potential was put in its range. The barrier is that of the arrangements found, and another search could give a different one", "the search could add or remove atoms at the chemical potentials given, as if from a reservoir, and the interface energy includes what that gained; had the two crystals been their only source, with pure elements left over, the same cells would give 0.63 J/m², or less if those elements reacted in turn", "the valence edge is the highest level on the k-mesh, without spin–orbit coupling, so the gap and the hole barrier may be a little over this method's converged values"]}, "run_times": ["structure search with the learned potential PET-MAD (122 atoms): 413 s on 16 vCPUs (Intel Xeon).", "r²SCAN relaxation (122 atoms): 394 s on 16 vCPUs (Intel Xeon).", "r²SCAN single point (122 atoms): 535 s on 16 vCPUs (Intel Xeon)."]}